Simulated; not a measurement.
{"formula": "C4H10O2SSn", "space_group": "Pnma", "property": "refractive index and optical absorption", "method": {"name": "r²SCAN+rVV10 by independent particles, moved to HSE06's gap, without excitons, local fields, phonons or spin–orbit coupling", "program": "dft", "known_error": "In our tests on 54 crystals with direct gaps over 1.2 eV, it missed the refractive index measured below the gap by 3% on average, while Abbe numbers were about a quarter too high, and absorption near the edge was often only half the measured."}, "notes": ["Local fields would lower the index and the absorption most for light polarised perpendicular to its chains.", "The remaining notes are on the crystal's structure and ground state.", "The gap in r²SCAN+rVV10 is typically 20 to 30% too narrow, by our tests."], "values": {"refractive_index_at_long_wavelengths": 1.68, "electronic_permittivity": 2.83, "refractive_index_at_589_nm": 1.71, "refractive_index_at_589_nm_by_polarisation": {"along a": 1.72, "along b": 1.68, "along c": 1.72}, "birefringence_at_long_wavelengths": 0.043, "birefringence_at_589_nm": 0.043, "abbe_number": 39, "onset_of_direct_absorption_at_1_per_μm_eV": 5.29, "onset_above_band_gap_eV": 0.07, "onset_of_direct_absorption_at_10_per_μm_eV": 6.03, "direct_absorption_at_589_nm_per_μm": 0, "efficiency_of_an_ideal_solar_cell_0.5_μm_thick_by_direct_absorption_percent": 0.0}, "structure": {"cell": {"a": 9.514, "b": 7.633, "c": 10.673}, "sites": [["Sn", "4c", 0.0906, 0.25, 0.1854], ["H", "4c", 0.2214, 0.25, 0.6091], ["H", "4c", 0.1759, 0.25, 0.9286], ["H", "8d", -0.0141, 0.0836, 0.8353], ["H", "8d", 0.0486, 0.0015, 0.6886], ["H", "8d", 0.1222, 0.1342, 0.4944], ["H", "8d", 0.1312, 0.5645, 0.2944], ["C", "4c", 0.1865, 0.25, 0.5121], ["C", "4c", 0.3087, 0.25, 0.4239], ["C", "8d", 0.0406, 0.5071, 0.2476], ["O", "4c", 0.2892, 0.25, 0.3068], ["O", "4c", 0.4328, 0.25, 0.4681], ["S", "4c", 0.2707, 0.25, 0.022]], "relaxed_in": "r²SCAN+rVV10", "starting_structure": "a measured one from the Crystallography Open Database"}, "ground_state": {"method": "r²SCAN+rVV10", "program": "dft", "energy_above_hull_meV_per_atom": 127, "magnetic_order": "none"}, "notes_on_the_results": {"notes": ["Every transition is moved up by 0.85 eV, which makes the least direct gap 5.22 eV, as in HSE06. That is also its band gap.", "The transition across r²SCAN+rVV10's least direct gap, at Γ, is allowed: its Kane energy 2|p|²/m is 1.52 eV, as a mean over polarisations (0.00 along a, 4.6 along b and 0.00 along c). That is summed over the 2 transitions within about 0.03 eV of the lowest.", "Some polarisation reaches 1 per μm at 5.25 eV, and at 5.81 eV all of them do, a spread of 0.56 eV. By axis, it is first reached at 5.81 eV along a, 5.25 eV along b and 5.73 eV along c.", "Up to 12 eV, the mean ε₂, smoothed by 0.1 eV, has peaks of 0.60 at 6.0 eV, 3.6 at 7.7 eV and 3.8 at 9.6 eV.", "The onsets share the error of HSE06's gap. In our tests on crystals other than halides to which it gave 4 to 6 eV, HSE06 missed 14 measured band gaps by 0.4 eV on average, nearly always too narrow, and 28 edges of absorption by as much, either way."]}, "run_times": {"this_property": ["HSE06 single point with band energies (72 atoms, 8 k-points, bands at 4 k-points): 40 s on 32 vCPUs (AMD EPYC).", "r²SCAN+rVV10 single point with independent-particle optics, 2 runs (72 atoms, 24 k-points): 31 s (1 k-point for the optics, 112 empty bands) and 9.4 min (182 empty bands, k·p interpolation between the k-points) on 16 vCPUs (AMD EPYC).", "Together these used 3.0 vCPU-hours."]}}